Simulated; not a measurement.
{"formula": "MgAsSe3", "space_group": "R-3", "property": "spin–orbit splittings at the band edges", "method": {"name": "r²SCAN with spin–orbit coupling", "program": "dft", "known_error": "In our tests on 11 semiconductors with no atom heavier than tellurium, r²SCAN's split-off energies were typically 5% under the measured ones (in Carrier and Wei, arXiv:cond-mat/0403409), while its gaps are usually too narrow, and its spin splittings have had only one test against measurement (Sakano et al., arXiv:1205.3005)."}, "notes": ["The bands, and so the gap, were made self-consistent with spin–orbit coupling, with no atom moved.", "The crystal has an inversion, which with time reversal keeps every level twofold, so no band's spins are split.", "Coordinates of k are in the reciprocal axes of the conventional cell.", "The remaining notes are on the crystal's structure and ground state.", "The gap in r²SCAN+rVV10 is typically 20 to 30% too narrow, by our tests."], "values": {"r²SCAN_gap_without_the_coupling_eV": 1.77, "r²SCAN_gap_with_the_coupling_eV": 1.75, "valence_top_at": "zone-boundary point k = (0, 0.5, 1)", "conduction_bottom_at": "near k = (0.67, −0.33, 0.44)", "valence_spin_splitting_meV": 0, "valence_spin_splitting_coefficient_α_eV_Å": 0, "conduction_spin_splitting_meV": 0, "conduction_spin_splitting_coefficient_α_eV_Å": 0}, "structure": {"cell": {"a": 6.5, "c": 20.369}, "sites": [["Mg", "6c", 0, 0, 0.1672], ["As", "6c", 0, 0, 0.4405], ["Se", "18f", 0.0018, 0.3468, 0.5861]], "relaxed_in": "r²SCAN+rVV10", "starting_structure": "a calculated one from the Alexandria database"}, "ground_state": {"method": "r²SCAN+rVV10", "program": "dft", "energy_above_hull_meV_per_atom": 53, "magnetic_order": "none"}, "notes_on_the_results": {"notes": ["Without the coupling, neither edge is a threefold level that lies clear of the other bands, so no split-off energy is given."]}, "run_times": {"this_property": ["r²SCAN single point, 2 runs (10 atoms): 7 s (50 k-points) and 16 s (196 k-points) on 4 vCPUs (AMD EPYC).", "r²SCAN single point with band energies, 3 runs (10 atoms, 50 k-points): from 20 s (bands at 65 k-points) to 20 s (bands at 59 k-points) on 4 vCPUs (AMD EPYC), summing to 60 s.", "r²SCAN+SOC single point with band energies (10 atoms, 50 k-points, with a search for the band edges over many further k-points): 14 s on 16 vCPUs (AMD EPYC).", "Together these used 9.3 vCPU-minutes."]}}